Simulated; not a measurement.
{"formula": "CaCdUF8", "space_group": "I-4m2", "property": "magnetic ground state among collinear orders", "method": {"name": "r²SCAN+U (U = 1 eV on uranium)", "program": "dft", "known_error": "On oxides and halides of Ce and uranium we have tested it on only two measured magnets, which are too few to give its error."}, "notes": ["The moments are spins alone, and a site's is that within a sphere whose radius is about 0.4 of its atom's shortest bond.", "The values with spin–orbit coupling rest on a further run, with no atom moved and the spins started along c. All the others leave it out. A small change in an actinide's spin doesn't show that the coupling matters little.", "The moments on uranium are the spins alone, without the orbital moment, which opposes the spin and is usually as large or larger. The real moments on uranium, and their order, may be quite different, or they may vanish.", "In our tests on UO₂, CeO₂ and CeF₃, the gap in r²SCAN+U was about 1 to 3 eV too narrow (against the measured gaps in Chen and Kaltsoyannis, J. Phys. Chem. C 126, 11426, 2022; Lukens et al., Chemical Science, 2023; and Itoh et al., Journal of Luminescence, 2009)."], "caution": "Some of these results are doubtful; see the notes after them.", "values": {"magnetic_order": "ferromagnetic", "kind_of_order_is_decided_in_this_method": false, "net_moment_μB_per_formula_unit": 2.0, "magnetisation_T": 0.14, "site_moments_μB": {"U": 1.71}, "with_spin_orbit": {"sizes_of_spin_moments_μB": {"U": 1.62}, "net_spin_moment_μB_per_formula_unit": 1.9}, "without_it_on_the_same_k_points": {"sizes_of_spin_moments_μB": {"U": 1.71}, "net_spin_moment_μB_per_formula_unit": 2.0}, "list_of_orders": [{"order": "spins opposed in none of the U–U pairs at 5.46 Å and all at 6.72 Å", "energy_meV_per_magnetic_atom": -0.1}, {"order": "spins opposed in half of the U–U pairs at 5.46 Å and half at 6.72 Å", "energy_meV_per_magnetic_atom": -0.1}, {"order": "parallel spins", "energy_meV_per_magnetic_atom": 0}, {"order": "spins opposed in all of the U–U pairs at 5.46 Å and half at 6.72 Å", "energy_meV_per_magnetic_atom": 0.1}]}, "structure": {"cell": {"a": 5.463, "c": 10.994}, "sites": [["Ca", "2a", 0, 0, 0], ["Cd", "2c", 0, 0.5, 0.25], ["U", "2d", 0, 0.5, 0.75], ["F", "16j", 0.2347, 0.2425, 0.8663]], "relaxed_in": "r²SCAN+U (U = 1 eV on uranium)", "starting_structure": "a calculated one, made by putting other elements into a structure from the Materials Project or the Crystallography Open Database and relaxing it with the learned potential PET-OMat"}, "ground_state": {"method": "r²SCAN+U", "program": "dft", "energy_above_hull_meV_per_atom": 79}, "notes_on_the_results": {"notes": ["By their coarse meshes of k-points, the list's energies can be several meV off.", "The lowest orders that were compared lie within 1 meV per magnetic atom of each other, so in this method the crystal would order only below about 10 K, if at all, unless other pairs of spins couple more strongly.", "The magnetic order is undecided, since the lowest states are too close to rank with confidence. One of them has opposed spins and no net moment, and the values are for another.", "This is the lowest state found from five collinear starts. The list's distances and energies, per U, are from rougher runs with fewer k-points, on the structure relaxed from parallel spins. With the full k-points, and relaxed only where that promised a gain, the best other state lies within 0.1 meV per U of it. In the rougher runs, an opposed order at +0.1 meV per U has a gap in r²SCAN+U that is 0.07 eV wider than parallel spins'. The list leaves out the state without moments, which lies at +2042.", "The electrons with a U may settle in several states, and this is the lowest that a search found in this cell."]}}